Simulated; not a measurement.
{"formula": "SnO2", "space_group": "P4_2/mnm", "property": "an insulator's quasiparticle gap, as photoemission measures it", "method": {"name": "G₀W₀, starting from the crystal as relaxed in r²SCAN", "program": "dft", "settings": {"start": "r²SCAN"}, "as_run": ["G₀W₀ from r²SCAN, by the DFT code, on the structure that r²SCAN relaxed in the DFT code, with the screening's full dependence on frequency and without spin–orbit coupling or phonons."], "by_quantity": ["band gap, least direct gap: G₀W₀ from r²SCAN"], "in_general": "One step of many-body perturbation theory corrects a starting functional's band edges for screened exchange and correlation. Excitons, phonons and spin–orbit coupling, which usually lower absorption edges, are left out. Started from r²SCAN it averaged 0.1 eV above 24 simple solids' measured gaps, and started from HSE06 0.3, scattering by 0.2. From r²SCAN, shallow filled d levels left gaps too narrow, by 1.4 eV in CuCl and 0.5 in ZnO, probably partly because our basis is incomplete. The DFT code calculates the quasiparticle levels. Our own scripts extrapolate them in plane waves and k-points, interpolate the corrections onto the crystal's denser bands, and for heavy atoms may estimate spin–orbit coupling from its effect in r²SCAN."}, "notes": ["G₀W₀ from r²SCAN, by the DFT code, on the structure that r²SCAN relaxed in the DFT code, with the screening's full dependence on frequency and without spin–orbit coupling or phonons."], "structure": {"cell": {"a": 4.76, "c": 3.201}, "sites": [["Sn", "2a", 0, 0, 0], ["O", "4f", 0.3059, 0.3059, 0]], "relaxed_in": "r²SCAN", "starting_structure": "a measured one from the Crystallography Open Database"}, "values": {"band_gap_by_G₀W₀_from_r²SCAN_in_eV": 3.31, "least_direct_gap_by_G₀W₀_from_r²SCAN_in_eV": 3.31, "excess_of_the_least_direct_gap_over_the_band_gap_by_G₀W₀_from_r²SCAN_in_eV": 0}, "notes_on_the_results": {"notes": ["Band gap by G₀W₀: 3.31 eV, direct, at Γ.", "In r²SCAN, G₀W₀'s two edge states lie 1.77 eV apart. With bare exact exchange in place of r²SCAN's exchange and correlation they would lie 11.3 eV apart, so screening takes back 8.0 eV. The quasiparticles' weights Z are 0.77 at the top and 0.84 at the bottom.", "Convergence: 175 k-points, with the screening and the empty bands cut off at 100 eV, give an unconverged 2.90 eV. Extrapolating the mesh, from 45 and 175 points, changes that by 0.00 eV. Extrapolating the basis, by runs with harder PAW files and cutoffs of up to 400 eV on a coarser mesh, and by a remainder that is fitted to higher cutoffs in small cells, changes it by +0.41 eV. The numerical error is about ±0.06 eV, mostly from the basis.", "Spin–orbit coupling changes r²SCAN's gap by under 0.02 eV."], "on_the_method": {"caveats": ["The numerical error is about ±0.06 eV, mostly from the basis."], "uncertainty_of_the_calculation": {"band gap": "0.06 eV"}}}, "run_times": {"this_calculation": ["G₀W₀@r²SCAN quasiparticle energies with their ground state, 6 runs (6 atoms): from 32 s (8 k-points, 191 bands, 100 eV screening cutoff) to 24 min (8 k-points, 1,351 bands, 400 eV screening cutoff) on 4 vCPUs (Intel Xeon), summing to 41 min.", "r²SCAN single point with band energies (6 atoms, 175 k-points, bands at 32 k-points): 2 s on 4 vCPUs (Intel Xeon).", "r²SCAN+SOC single point with band energies (6 atoms, 175 k-points, with a search for the band edges over many further k-points): 13 s on 16 vCPUs (Intel Xeon).", "Together these used 2.8 vCPU-hours."]}}